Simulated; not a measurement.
{"material": "amorphous La₀.₈Al₀.₂O₀.₉₁N₀.₃₉ on monolayer WS₂", "family": "amorphous insulators on monolayer channels", "design": {"channel": "WS2", "host": "La", "guest": "Al", "share": 0.2, "nitrogen": 0.3}, "what": "one periodic stack of amorphous La₀.₈Al₀.₂O₀.₉₁N₀.₃₉ and monolayer WS₂, with two interfaces", "formula": "Al9La36W12H8N19O43S24", "method": "A stack is periodic, with one perfect trigonal prismatic sheet of 12 formula units between the two faces of a film of the insulator. The film was melted and quenched alone by the learned potential PET-MAD, with every mass set to 25 u, and four hydrogens on each face, which extra anions balance (two H₂O in an oxide). Restraints kept it within 21 Å, the anions apart, and each hydrogen on an anion near its face. That potential, with D3's dispersion, laid the sheet on the film and set the stack's height. Then r²SCAN+rVV10 relaxed its atoms for up to about eight steps at Γ, and r²SCAN at one other k-point lined up the sheet and the film's middle by the potentials at their atoms. The insulator's edges are medians over 6 cells of the glass alone, which PET-MAD quenched and r²SCAN relaxed. They are from PBE0 with 1/ε∞ of exact exchange, in one snapshot of PET-MAD's zero-point and 300 K vibrations. The sheet is cut from the 2H crystal, as r²SCAN+rVV10 relaxes that. Its edges are the free sheet's in HSE06, each moved as spin–orbit coupling moves r²SCAN's. The code is our DFT code, but for the crystal, the spin–orbit shifts and the glass's ε∞, which are VASP's.", "check_against_measurements": {"summary": "This method failed its check, against 20 barriers for holes by photoemission on MoS₂ and WS₂ of one or more layers. A change of insulator was 1.31 eV off (root mean square), where 0.5 was allowed and predicting no change gives 1.28. The values were 1.0 eV off, and the worst, one each of TiO₂ and ZnO, 2.5 eV. Three changes of channel on silica were 0.95 eV off, against 0.57. Six conduction edges by internal photoemission were from 0.4 eV too low to 1.4 eV too high. These figures are from before hydrogen was tethered to the anions in the melt. The channel's gap, which the barrier for electrons subtracts, is unchecked, as are the density, the permittivity and the bonds.", "properties": {}}, "caveats": ["The barriers rest on the dipoles of the film's faces, which the potential and the assumed amount of hydrogen set, and the standard errors leave that out. The potential feels no long-range field, and nothing keeps a film unpolarised. So a stack's barriers are for the film's middle, between faces whose own can differ by 2 eV. An insulator that is grown on a sheet may meet it quite differently, and its screening of the sheet's gap isn't included.", "A stack has a gap if r²SCAN gives it over 0.3 eV at its one k-point. The others are averaged in, and the mean is unsound if they are the majority.", "By our own rule, a cell is partly crystallised if its cations' strongest Bragg peak is over half a perfect crystal's. Glassy ones have 0.15 to 0.4 of it, and some lie between.", "The hybrid's gaps of these glasses can miss those of real films by about 2 eV either way. Silica's is 9.9 eV against a measured 8.9 (Afanas'ev and Stesmans, 2000).", "The quick quench leaves defects in some films, such as molecules of water, or silicon with under four anions."], "this_stack": {"electron_barrier_ev": null, "hole_barrier_ev": null, "r2scan_gap_at_one_k_point_ev": 0.083}, "mean_of_all_stacks": {"electron_barrier_ev": null, "hole_barrier_ev": null, "percent_with_a_gap": 6.25}, "partly_crystallised": false, "strongest_bragg_peak_of_the_cations": 0.31, "closest_pair_across_without_hydrogen": {"atoms": "S–O", "angstrom": 2.89}, "hydrogens_on_no_anion": 0, "oxygens_with_two_or_more_hydrogens": 0, "quench_ps": 15.3, "structure_from_learned_potential": {"lattice_angstrom": [[10.97, 0.0, 0.0], [-5.485, 9.5, 0.0], [0.0, 0.0, 25.341]], "sites_fractional": [["W", 0.1352, 0.638, 0.0487], ["S", 0.7996, 0.3039, 0.9866], ["S", 0.7988, 0.3031, 0.1098], ["W", 0.299, 0.9692, 0.0477], ["S", 0.968, 0.6361, 0.9875], ["S", 0.9665, 0.6378, 0.1091], ["W", 0.1288, 0.1337, 0.0465], ["S", 0.7993, 0.8029, 0.9862], ["S", 0.7988, 0.8028, 0.1099], ["W", 0.2994, 0.4711, 0.0464], ["S", 0.9645, 0.1377, 0.9855], ["S", 0.9665, 0.136, 0.11], ["W", 0.466, 0.8033, 0.0473], ["S", 0.1317, 0.4706, 0.9871], ["S", 0.1343, 0.4703, 0.11], ["W", 0.4665, 0.3023, 0.0467], ["S", 0.1299, 0.9669, 0.9862], ["S", 0.1324, 0.9706, 0.1092], ["W", 0.6322, 0.636, 0.0478], ["S", 0.2983, 0.302, 0.9845], ["S", 0.2959, 0.3007, 0.1051], ["W", 0.7997, 0.9703, 0.0479], ["S", 0.4666, 0.6368, 0.9854], ["S", 0.4654, 0.6361, 0.1093], ["W", 0.6323, 0.1364, 0.0482], ["S", 0.2988, 0.8027, 0.9858], ["S", 0.3014, 0.805, 0.1096], ["W", 0.7981, 0.4691, 0.0482], ["S", 0.4674, 0.1365, 0.9863], ["S", 0.4631, 0.1359, 0.1099], ["W", 0.9653, 0.8034, 0.0481], ["S", 0.6333, 0.4702, 0.9856], ["S", 0.6309, 0.469, 0.1096], ["W", 0.9658, 0.3029, 0.0486], ["S", 0.6335, 0.9705, 0.9857], ["S", 0.632, 0.9694, 0.109], ["N", 0.2591, 0.1789, 0.2381], ["O", 0.9747, 0.0044, 0.8679], ["La", 0.9512, 0.7394, 0.2295], ["O", 0.888, 0.8853, 0.2799], ["La", 0.6922, 0.1564, 0.3109], ["La", 0.275, 0.5614, 0.5286], ["O", 0.0246, 0.2759, 0.8131], ["La", 0.7761, 0.0588, 0.6928], ["La", 0.0621, 0.8506, 0.854], ["Al", 0.3085, 0.048, 0.2216], ["N", 0.9238, 0.5222, 0.6388], ["N", 0.2119, 0.5296, 0.7233], ["O", 0.6016, 0.3118, 0.3487], ["O", 0.8473, 0.6241, 0.8786], ["O", 0.654, 0.112, 0.5074], ["Al", 0.0741, 0.3432, 0.7492], ["O", 0.3872, 0.0157, 0.7125], ["O", 0.7344, 0.506, 0.4406], ["N", 0.5801, 0.8859, 0.6491], ["N", 0.1362, 0.6679, 0.8222], ["La", 0.0682, 0.4172, 0.637], ["N", 0.1875, 0.031, 0.7884], ["N", 0.6146, 0.5562, 0.2588], ["La", 0.3698, 0.279, 0.5636], ["O", 0.3919, 0.2434, 0.6577], ["O", 0.122, 0.2412, 0.709], ["Al", 0.6811, 0.7043, 0.7306], ["Al", 0.8277, 0.8771, 0.3459], ["La", 0.3511, 0.7927, 0.6833], ["La", 0.4309, 0.0899, 0.8054], ["O", 0.2459, 0.4729, 0.868], ["N", 0.9653, 0.6403, 0.3157], ["O", 0.2727, 0.4073, 0.5992], ["O", 0.6167, 0.7138, 0.8609], ["O", 0.315, 0.5264, 0.2531], ["La", 0.3741, 0.4432, 0.693], ["La", 0.1919, 0.2164, 0.8506], ["O", 0.6329, 0.418, 0.5642], ["Al", 0.056, 0.7887, 0.3591], ["O", 0.2866, 0.013, 0.8854], ["N", 0.6146, 0.6336, 0.6621], ["La", 0.7725, 0.3001, 0.5659], ["La", 0.0072, 0.6098, 0.7415], ["O", 0.6098, 0.1804, 0.6303], ["Al", 0.7616, 0.2864, 0.7629], ["N", 0.6998, 0.8306, 0.5527], ["O", 0.9185, 0.501, 0.2198], ["La", 0.0665, 0.7274, 0.5914], ["La", 0.5252, 0.9118, 0.5612], ["La", 0.6081, 0.2387, 0.438], ["O", 0.3482, 0.0842, 0.4341], ["La", 0.3622, 0.8688, 0.4064], ["N", 0.5879, 0.047, 0.3881], ["O", 0.799, 0.6391, 0.7455], ["O", 0.8364, 0.421, 0.81], ["La", 0.0206, 0.4671, 0.8689], ["La", 0.6457, 0.4889, 0.8189], ["O", 0.1749, 0.2183, 0.3489], ["N", 0.2868, 0.7308, 0.593], ["La", 0.7629, 0.9759, 0.8372], ["La", 0.398, 0.4088, 0.2113], ["O", 0.4313, 0.4662, 0.4945], ["La", 0.0313, 0.1387, 0.2759], ["O", 0.8922, 0.1986, 0.6088], ["O", 0.2215, 0.9222, 0.3367], ["Al", 0.5028, 0.1767, 0.6829], ["N", 0.6427, 0.7352, 0.3641], ["O", 0.4974, 0.9107, 0.851], ["La", 0.9725, 0.5427, 0.4553], ["La", 0.7081, 0.9603, 0.4416], ["O", 0.9735, 0.3066, 0.3011], ["La", 0.3571, 0.1705, 0.3353], ["N", 0.6769, 0.9756, 0.2409], ["N", 0.6137, 0.3019, 0.7357], ["Al", 0.309, 0.8832, 0.2835], ["La", 0.0251, 0.2543, 0.4068], ["N", 0.4491, 0.067, 0.2682], ["O", 0.8655, 0.9226, 0.6489], ["O", 0.1707, 0.0559, 0.5543], ["La", 0.1532, 0.025, 0.7034], ["O", 0.9444, 0.8473, 0.3846], ["O", 0.3396, 0.7567, 0.315], ["La", 0.6936, 0.6196, 0.5137], ["La", 0.372, 0.6509, 0.8197], ["O", 0.7002, 0.11, 0.7795], ["Al", 0.6839, 0.7996, 0.6261], ["O", 0.435, 0.2937, 0.8364], ["O", 0.8479, 0.0452, 0.3557], ["N", 0.4558, 0.7588, 0.467], ["O", 0.1261, 0.8004, 0.6819], ["O", 0.8529, 0.3182, 0.4225], ["O", 0.1172, 0.7631, 0.4216], ["O", 0.1826, 0.4978, 0.434], ["O", 0.7417, 0.8743, 0.757], ["La", 0.4209, 0.5718, 0.4158], ["N", 0.9588, 0.0726, 0.4706], ["La", 0.5379, 0.7309, 0.2798], ["O", 0.0283, 0.4877, 0.5388], ["La", 0.7036, 0.4755, 0.6617], ["O", 0.9445, 0.7327, 0.5146], ["La", 0.1024, 0.5338, 0.2793], ["La", 0.0984, 0.9598, 0.4653], ["O", 0.9147, 0.3287, 0.7215], ["N", 0.1913, 0.853, 0.2259], ["O", 0.5192, 0.5797, 0.7652], ["La", 0.9402, 0.0385, 0.5648], ["La", 0.7303, 0.554, 0.3478], ["H", 0.6588, 0.5025, 0.2414], ["H", 0.894, 0.4448, 0.1882], ["H", 0.6161, 0.9965, 0.2161], ["H", 0.7454, 0.9658, 0.2164], ["H", 0.3295, 0.0229, 0.9194], ["H", 0.6133, 0.707, 0.8988], ["H", 0.4574, 0.897, 0.8859], ["H", 0.8106, 0.6436, 0.91]]}, "structure_after_r2scan": {"lattice_angstrom": [[10.97, 0.0, 0.0], [-5.485, 9.5, 0.0], [0.0, 0.0, 25.341]], "sites_fractional": [["W", 0.1092, 0.6249, 0.0495], ["S", 0.7732, 0.2885, 0.9869], ["S", 0.7731, 0.2896, 0.1111], ["W", 0.2712, 0.9531, 0.0491], ["S", 0.9419, 0.6214, 0.987], ["S", 0.9399, 0.6243, 0.1098], ["W", 0.103, 0.1197, 0.0473], ["S", 0.773, 0.7903, 0.9866], ["S", 0.7726, 0.7888, 0.1102], ["W", 0.2736, 0.4562, 0.0472], ["S", 0.9379, 0.1237, 0.9861], ["S", 0.94, 0.1218, 0.1109], ["W", 0.4379, 0.7887, 0.0484], ["S", 0.1053, 0.456, 0.9877], ["S", 0.1089, 0.4563, 0.1106], ["W", 0.4398, 0.2892, 0.0479], ["S", 0.1049, 0.9535, 0.9862], ["S", 0.1044, 0.955, 0.1105], ["W", 0.6065, 0.6221, 0.0479], ["S", 0.2721, 0.2875, 0.9854], ["S", 0.269, 0.2866, 0.1078], ["W", 0.7737, 0.9569, 0.0486], ["S", 0.4398, 0.6232, 0.986], ["S", 0.4397, 0.6217, 0.11], ["W", 0.6066, 0.1221, 0.0495], ["S", 0.2727, 0.789, 0.9862], ["S", 0.2738, 0.7899, 0.1117], ["W", 0.773, 0.4554, 0.0484], ["S", 0.4409, 0.1218, 0.9879], ["S", 0.4372, 0.1215, 0.1112], ["W", 0.9393, 0.789, 0.0479], ["S", 0.6071, 0.4556, 0.9858], ["S", 0.6071, 0.4561, 0.1097], ["W", 0.9391, 0.2886, 0.0495], ["S", 0.6062, 0.9564, 0.9868], ["S", 0.6055, 0.9543, 0.1105], ["N", 0.2667, 0.1816, 0.2344], ["O", 0.9689, 0.0021, 0.8705], ["La", 0.9637, 0.7405, 0.2321], ["O", 0.9003, 0.8901, 0.2788], ["La", 0.7133, 0.166, 0.3152], ["La", 0.2977, 0.5748, 0.5296], ["O", 0.0295, 0.2783, 0.8125], ["La", 0.8049, 0.0679, 0.6977], ["La", 0.0459, 0.8463, 0.8447], ["Al", 0.3242, 0.0559, 0.2216], ["N", 0.9272, 0.5219, 0.6382], ["N", 0.2211, 0.5293, 0.7255], ["O", 0.6115, 0.3182, 0.3503], ["O", 0.8297, 0.6413, 0.8818], ["O", 0.6751, 0.1212, 0.5068], ["Al", 0.0787, 0.3471, 0.749], ["O", 0.3893, 0.0187, 0.709], ["O", 0.7462, 0.5089, 0.442], ["N", 0.6026, 0.9003, 0.6535], ["N", 0.1319, 0.6596, 0.8238], ["La", 0.0766, 0.4171, 0.6363], ["N", 0.1791, 0.0335, 0.7841], ["N", 0.6377, 0.5634, 0.2561], ["La", 0.3811, 0.2822, 0.5629], ["O", 0.3905, 0.2462, 0.6572], ["O", 0.107, 0.2376, 0.7048], ["Al", 0.686, 0.7075, 0.7339], ["Al", 0.8435, 0.8843, 0.3457], ["La", 0.364, 0.7962, 0.6846], ["La", 0.4234, 0.0861, 0.8008], ["O", 0.2453, 0.4721, 0.8717], ["N", 0.9791, 0.6448, 0.3146], ["O", 0.2831, 0.4118, 0.5992], ["O", 0.6062, 0.7205, 0.8658], ["O", 0.3336, 0.5298, 0.2506], ["La", 0.38, 0.4452, 0.6938], ["La", 0.1902, 0.2107, 0.8491], ["O", 0.6447, 0.4329, 0.5647], ["Al", 0.0719, 0.794, 0.3585], ["O", 0.2677, 0.0058, 0.8826], ["N", 0.6207, 0.6443, 0.6652], ["La", 0.7834, 0.3127, 0.5654], ["La", 0.0082, 0.608, 0.7396], ["O", 0.5831, 0.1694, 0.6177], ["Al", 0.7611, 0.2872, 0.7628], ["N", 0.7166, 0.8427, 0.5554], ["O", 0.9644, 0.5173, 0.2113], ["La", 0.0791, 0.7311, 0.5915], ["La", 0.5452, 0.9345, 0.5673], ["La", 0.6191, 0.2434, 0.4396], ["O", 0.3592, 0.0875, 0.4332], ["La", 0.376, 0.8688, 0.4059], ["N", 0.5995, 0.0512, 0.3896], ["O", 0.8064, 0.6452, 0.7488], ["O", 0.8253, 0.4134, 0.8136], ["La", 0.0203, 0.4599, 0.8683], ["La", 0.6459, 0.4862, 0.8197], ["O", 0.1961, 0.2343, 0.3483], ["N", 0.3057, 0.7422, 0.5957], ["La", 0.7538, 0.9757, 0.8394], ["La", 0.4152, 0.4112, 0.2109], ["O", 0.4412, 0.469, 0.4935], ["La", 0.046, 0.1457, 0.277], ["O", 0.8904, 0.2016, 0.61], ["O", 0.2371, 0.9211, 0.334], ["Al", 0.5037, 0.1772, 0.6775], ["N", 0.6596, 0.7389, 0.3619], ["O", 0.4823, 0.9094, 0.8476], ["La", 0.9876, 0.5492, 0.4559], ["La", 0.7244, 0.9696, 0.4443], ["O", 0.9852, 0.3132, 0.298], ["La", 0.3692, 0.1716, 0.3378], ["N", 0.6986, 0.9885, 0.2408], ["N", 0.6208, 0.3027, 0.7292], ["Al", 0.3313, 0.8904, 0.2813], ["La", 0.0431, 0.2635, 0.408], ["N", 0.466, 0.0769, 0.2671], ["O", 0.8859, 0.9265, 0.652], ["O", 0.1804, 0.0545, 0.5572], ["La", 0.1525, 0.0266, 0.6959], ["O", 0.9621, 0.8553, 0.383], ["O", 0.3616, 0.7629, 0.3123], ["La", 0.705, 0.6318, 0.5129], ["La", 0.3673, 0.647, 0.8192], ["O", 0.7029, 0.112, 0.7806], ["Al", 0.7013, 0.8108, 0.6284], ["O", 0.434, 0.2886, 0.8346], ["O", 0.8661, 0.0533, 0.3557], ["N", 0.4776, 0.7623, 0.4658], ["O", 0.1304, 0.7983, 0.6822], ["O", 0.8669, 0.3246, 0.4194], ["O", 0.1308, 0.7681, 0.4208], ["O", 0.1972, 0.5098, 0.4326], ["O", 0.7484, 0.8753, 0.7619], ["La", 0.4358, 0.5773, 0.4141], ["N", 0.9789, 0.0825, 0.4724], ["La", 0.5619, 0.739, 0.2783], ["O", 0.0467, 0.4981, 0.54], ["La", 0.7097, 0.4863, 0.66], ["O", 0.9571, 0.7375, 0.514], ["La", 0.1247, 0.5414, 0.2797], ["La", 0.1126, 0.9639, 0.4667], ["O", 0.9193, 0.3368, 0.7241], ["N", 0.2099, 0.8605, 0.2233], ["O", 0.525, 0.5809, 0.7675], ["La", 0.954, 0.0488, 0.5653], ["La", 0.7438, 0.5598, 0.35], ["H", 0.6733, 0.4975, 0.2429], ["H", 0.8997, 0.4254, 0.1977], ["H", 0.6386, 0.0133, 0.2172], ["H", 0.7672, 0.9795, 0.2161], ["H", 0.3087, 0.0074, 0.9162], ["H", 0.582, 0.7069, 0.9028], ["H", 0.4232, 0.8918, 0.8782], ["H", 0.7866, 0.6887, 0.899]]}, "definitions": "The barrier for holes is the channel's valence edge less the insulator's, and that for electrons is the insulator's conduction edge less the channel's. By our own rule, the glass's valence edge passes over one filled level for every 20 anions, which in oxides usually puts it 0.2 to 0.7 eV under the highest, and with nitrogen can put it further. Its conduction edge passes over up to as many empty levels that are spread over fewer than ten atoms.", "notes_on_the_results": {"why_null": "Most of this design's stacks have no gap, so charge can cross their interfaces and pin the line-up. The mean barriers are left null, as are those of each stack with no gap."}, "run_times": ["r²SCAN and HSE06 on the channel in our DFT code, 2 runs (3 to 12 atoms): 22 to 28 s each on 16 vCPUs (AMD EPYC, Intel Xeon).", "melt, quench and vibrations of the glass with PET-MAD, 6 runs (92 atoms): 1,746 to 2,002 s each on 4 vCPUs (AMD EPYC).", "r²SCAN relaxation of the glass in our DFT code, 6 runs (92 atoms): 247 to 709 s each on 16 vCPUs (AMD EPYC, Intel Xeon).", "levels of the glass in our DFT code, once with HSE06 and twice with dielectric-dependent PBE0, 6 runs (92 atoms): 242 to 425 s each on 16 vCPUs (AMD EPYC).", "melt and quench of the film with PET-MAD, 16 runs (115 atoms): 1,530 to 2,993 s each on 4 vCPUs (AMD EPYC).", "relaxation of the sheet on the film with PET-MAD and D3, 16 runs (151 atoms): 333 to 704 s each on 4 vCPUs (AMD EPYC).", "r²SCAN+rVV10 relaxation of the stack in our DFT code, 16 runs (151 atoms): 85 to 222 s each on 16 vCPUs (AMD EPYC)."]}